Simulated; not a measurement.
{"formula": "Sc4C3", "space_group": "I-43d", "property": "second-order optical susceptibility", "method": {"name": "r²SCAN perturbation theory to third order, for the electrons at low frequency with the ions held", "program": "The DFT code, with our own scripts for the figures over directions", "known_error": "The error of these figures isn't known, since our tests against measurement counted no such run."}, "notes": ["The response has local fields but no excitons, and keeps r²SCAN's own gap, which is about 0.6 eV on its k-mesh, though a mesh can miss the band edges.", "A direction in square brackets is a lattice vector's.", "The remaining notes are on the crystal's structure and ground state.", "In an intermetallic compound, boride, carbide or silicide of a transition metal, the gap in r²SCAN can be too wide as well as too narrow."], "caution": "Some of these results are doubtful; see the notes after them.", "structure": {"cell": {"a": 7.203}, "sites": [["Sc", "16c", 0.0491, 0.0491, 0.0491], ["C", "12a", 0.375, 0, 0.25]], "relaxed_in": "r²SCAN", "starting_structure": "a calculated one from the Materials Project"}, "values": {"powder_d_pm_per_V": null, "largest_d_with_pump_and_harmonic_polarised_alike_pm_per_V": null}, "ground_state": {"method": "r²SCAN", "program": "dft", "energy_above_hull_meV_per_atom": 0, "magnetic_order": "none"}, "notes_on_the_results": {"notes": ["This run failed a check, so its figures are only in these notes, as calculated, and aren't given as values. In r²SCAN the least direct gap is only 0.58 eV, which is too small for us to rely on a response of third order.", "d = χ⁽²⁾/2 in pm/V, with x, y and z along a, b and c: d₁₄ = +183, and symmetry gives the rest.", "Kurtz and Perry's root mean square over orientations, as for a powder, is 155 pm/V. With the pump and its harmonic polarised alike, d reaches 211 pm/V, along [111].", "The electrons' refractive index at low frequency is 4.025. Miller's ratio, the powder's d over the cube of the mean susceptibility of 15.2, is 0.044 pm/V. The run bounds its own numerical error at 6.26 pm/V in an entry of d."]}, "run_times": {"this_property": ["r²SCAN DFPT Raman tensors and χ⁽²⁾ with their ground state (14 atoms, 4×4×4 k-mesh, 8×8×8 k-mesh for the field's response in a reduced basis): 17 min on 16 vCPUs (AMD EPYC)."]}}